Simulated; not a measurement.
{"formula": "Ca2Ag5Zn", "space_group": "Cmcm", "property": "orbital make-up of the electronic states", "method": {"name": "r²SCAN, with Löwdin's projections of the states", "program": "our DFT code", "known_error": "In our tests on 61 crystals, our DFT code and VASP agreed within 0.05 eV on a centre and 1 point on a share nine times in ten, but another choice of orbitals often changes a share by 10 to 60% of itself, and typically moves a centre by 0.1 eV, or by 0.3 for an early metal's d and 0.7 for a metal's p."}, "notes": ["Our DFT code projects the states on free atoms' orbitals, made orthogonal by Löwdin's method, and our own script averages over energy, so counts and shares are approximate.", "A shell's centre is the mean energy of the middle 80% of its filled states, over all its element's atoms, and its marks are the means around their 10% and 90% points. Its count includes its share of the bonds, so a formally empty shell has one too.", "In our tests against measurement (in arXiv:1505.05245 and arXiv:2007.11150), r²SCAN put the d states of Zn and Cd 1.6 to 3.2 eV too high.", "Energies are from the Fermi level, and states are counted down to −12 eV, or −17 for Zn 3d. A shell may have gaps between its marks, so its centre is a mean and needn't be a level. Weight in a distant band can pull a mark far out, and the centre too.", "Densities of states are of both spins, and are converged to about 5%, except beside narrow peaks and in dips. Those at the Fermi level are averaged over about 0.1 eV, so beside a steep edge they take in its tail.", "The empty d shell of Ca is projected on for the shares, and not for the counts.", "The d shell of Ca is wide enough to take in part of the neighbours' states, so its weight at the Fermi level can be too high."], "caution": "Some of these results are doubtful; see the notes after them.", "structure": {"cell": {"a": 4.36, "b": 16.645, "c": 9.673}, "sites": [["Ca", "4a", 0, 0, 0], ["Ca", "4c", 0, 0.1965, 0.25], ["Ag", "4c", 0, 0.394, 0.25], ["Ag", "8f", 0, 0.1932, 0.6061], ["Ag", "8f", 0, 0.3612, 0.5366], ["Zn", "4c", 0, 0.5483, 0.25]], "relaxed_in": "r²SCAN", "starting_structure": "a calculated one from the Alexandria database"}, "values": {"filled_shells": {"Ag 4d": {"electrons_per_atom": 9.9, "centre_eV": -4.92, "lower_mark_eV": -5.9, "upper_mark_eV": -3.8}, "Zn 3d": {"electrons_per_atom": 10.0, "centre_eV": -7.41, "lower_mark_eV": -7.5, "upper_mark_eV": -7.0}}, "states_at_the_fermi_level_per_eV_per_atom": 0.36, "mean_states_per_eV_per_atom_in_ranges_from_the_fermi_level": {"−1.5 to 0 eV": 0.34, "−0.3 to 0 eV": 0.4, "0 to 0.3 eV": 0.33, "0 to 1.5 eV": 0.47}, "shares_at_the_fermi_level_percent": {"Ca 3d": 28, "Ag 4d": 5, "the rest": 67}, "states_at_the_fermi_level_per_eV_per_atom_of_its_element": {"Ca 3d": 0.4, "Ag 4d": 0.032, "Zn 3d": 0.004}}, "ground_state": {"method": "r²SCAN", "program": "our DFT code", "energy_above_hull_meV_per_atom": 64, "magnetic_order": "none"}, "notes_on_the_results": {"notes": ["Within 1.5 eV of the Fermi level the density of states, per eV and atom and averaged over about 0.1 eV, is highest (0.61) at the upper end of that range. Within 1.5 eV of the Fermi level it is lowest (0.28) at −1.25 eV.", "The rest of the states lies in shells that aren't named, such as most elements' outer s, or in no orbital, as between the atoms. At the Fermi level it is so large that the named shells are a poor description. Most metals' empty p shells aren't projected on, so their neighbours' counts and shares take in part of that weight."]}, "run_times": {"this_property": ["Our DFT code, r²SCAN single point with density of states, 2 runs (16 atoms, 324 k-points, 1,792-point k-mesh for the density of states): 2.0 to 2.3 min each on 16 vCPUs (Intel Xeon).", "Of these, the runs added for the analysis of the shells (methods run: r²SCAN) used 32 vCPU-minutes.", "Of these, the runs added for the analysis of the Fermi level (methods run: r²SCAN) used 36 vCPU-minutes.", "A calculation may also rest on runs that weren't added for it."]}}